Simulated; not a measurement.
{"formula": "GeSi", "space_group": "F-43m", "property": "a dopant's or impurity's charge states, levels and formation energy", "of": {"defect": "interstitial Pt"}, "series": ["Guests between the atoms in GeSi (F-43m)", "Pt between the atoms in different crystals"], "results": {"r²SCAN": {"method": {"name": "r²SCAN supercell at one k-point, searched from several starting structures in PBEsol, corrected for its size, and set against HSE06's band edges, with the energies of the states that are stable or nearly so from a larger supercell of 128 atoms at four k-points", "program": "VASP 6.6.1 for the supercells and the alignment of the band edges, and our DFT code for the host's permittivities, gap in HSE06 and competing phases, with our own scripts for the search, the relaxations and the size correction", "known_error": "As it's run here, against 10 measured levels of interstitials (all in Si or Ge), this method was 0.08 eV off on average, or 7% of the gap (18% at worst), where guessing mid-gap is 27% off. Any that it didn't find in the gap (2) count as at its edge. That passed our mark. As it's run here, against 33 measured levels of 4d and 5d metals on a site (21 in Si or Ge), this method was 0.18 eV off on average, or 14% of the gap (35% at worst), and mostly too high, where guessing mid-gap is 26% off. Any that it didn't find in the gap (5) count as at its edge. That passed our mark. The tests of the method as it's run here weren't blind: the calculation, and our rules for which values count, were refined after results on those cases had been seen, though nothing was fitted to them. Formation energies were checked only for 8 interstitial 3d metals in Si, and were 0.43 eV (16%) from measured ones on average, and mostly too low.", "formation_energies": "They are VASP's, all lowered by 0.03 eV, which is our DFT code's difference from it on single points at a charge of 0, each with its own elements. That is because VASP's PAW files here are lighter."}, "values": {"host_band_gap_in_HSE06_eV": 1.09, "stable_charges": [0], "further_charges_may_be_stable": true, "transition_levels": [], "formation_energy_with_fermi_level_at_valence_band_top_eV": {"+2": 3.0, "+1": 2.9, "0": 2.83, "-1": 4.26}, "formation_energy_with_fermi_level_in_mid_gap_eV": 2.83, "growth_for_these_energies": {"favours_the_defect": "most", "chemical_potentials_from_elements_at_0_K_eV": {"Pt": -1.38}, "in_equilibrium_with": ["the phases into which the crystal would decompose, in its place", "elemental Si", "solid PtSi from the Materials Project"]}}, "bader_charges": {"method": "Bader's partition of r²SCAN's density in our DFT code, on VASP's structures and spins, in units of e. They are usually much smaller than formal charges.", "by_the_cell's_charge": {"0": {"guest": -1.12, "nearest_neighbours": [{"element": "Ge", "count": 3, "mean_charge": -0.29, "in_the_perfect_crystal": -0.35}, {"element": "Si", "count": 3, "mean_charge": 0.46, "in_the_perfect_crystal": 0.35}]}}}, "second_code": {"method": "Our DFT code repeated the stable states in r²SCAN as single points on VASP's structures and spins, with its own PAW files and its own energies of the elements. It then searched each for a lower electronic state, with the spin free and the atoms held. The structures, the band edges, any change in a larger supercell and any hydrogen-like estimate are taken from the first calculation, so those aren't checked.", "formation_energy_from_the_elements_in_mid_gap": {"VASP_eV": 1.47, "dft_eV": 1.45, "difference_as_percent": -1.8}, "search_by_charge": {"0": "It found no state more than 0.05 eV lower."}}}, "HSE06": {"method": {"name": "HSE06 supercell at one k-point, with the atoms relaxed from where r²SCAN left them after a search in PBEsol, and corrected for its size, with r²SCAN's changes of energy in a larger supercell of 128 atoms at four k-points", "program": "Our DFT code, after the semilocal runs in VASP 6.6.1, with our own scripts for the search, the relaxations and the size correction", "known_error": "As it's run here, against 9 measured levels of interstitials (all in Si or Ge), this method was 0.13 eV off on average, or 12% of the gap (28% at worst), where guessing mid-gap is 26% off. Any that it didn't find in the gap (2) count as at its edge. That missed our pass mark, since it lacked over a fifth of the levels. It gave no value for 1 more. As it's run here, against 33 measured levels of 4d and 5d metals on a site (21 in Si or Ge), this method was 0.12 eV off on average, or 10% of the gap (32% at worst), and mostly too high, where guessing mid-gap is 26% off. Any that it didn't find in the gap (6) count as at its edge. That passed our mark. The tests of the method as it's run here weren't blind: the calculation, and our rules for which values count, were refined after results on those cases had been seen, though nothing was fitted to them."}, "values": {"host_band_gap_eV": 1.09, "stable_charges": null, "transition_levels": null}}, "DD-RSH-CAM": {"method": {"name": "DD-RSH-CAM supercell at one k-point, with the atoms relaxed from where r²SCAN left them after a search in PBEsol, and corrected for its size, with r²SCAN's changes of energy in a larger supercell of 128 atoms at four k-points", "program": "Our DFT code, after the semilocal runs in VASP 6.6.1, with our own scripts for the search, the relaxations and the size correction", "known_error": "As it's run here, against 9 measured levels of interstitials (all in Si or Ge), this method was 0.23 eV off on average, or 20% of the gap (54% at worst), and mostly too high, where guessing mid-gap is 26% off. Any that it didn't find in the gap (2) count as at its edge. That missed our pass mark, since it lacked over a fifth of the levels. It gave no value for 1 more. As it's run here, against 31 measured levels of 4d and 5d metals on a site (21 in Si or Ge), this method was 0.17 eV off on average, or 13% of the gap (32% at worst), and mostly too high, where guessing mid-gap is 25% off. Any that it didn't find in the gap (6) count as at its edge. That passed our mark. It gave no value for 2 more. The tests of the method as it's run here weren't blind: the calculation, and our rules for which values count, were refined after results on those cases had been seen, though nothing was fitted to them."}, "values": {"host_band_gap_eV": 1.01, "stable_charges": null, "transition_levels": null}}}, "formation_energy_from_the_elements_in_mid_gap": {"about": "The guest comes from its element at 0 K, and any atom that it replaces returns to its own, so no compound limits their chemical potentials. The Fermi level is in the middle of HSE06's gap, and each method has its own lowest charge there. The elements have r²SCAN's structures and magnetic orders in each method, but for weak moments and moves worth under 0.05 eV, and any change that r²SCAN found in a larger supercell is added in each. Unless it's noted otherwise, the r²SCAN and rev-vdW-DF2 values are VASP's, shifted by our DFT code's difference from it on single points in r²SCAN. The HSE06 value comes from the same code and supercells as its levels, with no dispersion forces. The rev-vdW-DF2 value comes from single points in VASP on r²SCAN's structures and spins, at each charge within 0.5 eV of the lowest in r²SCAN. HSE06's and rev-vdW-DF2's formation energies haven't been checked against measurements.", "r²SCAN": {"program": "VASP, shifted towards our DFT code", "charge": 0, "energy_eV": 1.45}, "HSE06": {"no_value": "It isn't settled in this method."}, "rev-vdW-DF2": {"program": "VASP, shifted towards our DFT code", "charge": 0, "energy_eV": 1.55}, "agreement": {"on_the_sign": "they agree", "spread_eV": 0.1, "spread_as_percent_of_the_mean_size": 7}}, "explaining_quantities": {"about": "These are for the first supercell, and the charges that came out stable, except those whose energy is only an estimate. Each functional relaxes from the last one's structure, and stops once it's predicted to gain under 8 meV more (16 in r²SCAN, after its first step), so distances may be a few hundredths of an Å off its own minimum, or still the last one's. One k-point can split bonds that should be equal, by as much as 6% for a soft centre in a narrow gap, and so a splitting of that size doesn't show a real distortion. A guest's move off its site may be false too. Orbitals are Kohn–Sham ones at the supercell's one k-point, which misses the band edges, and count from that functional's own valence-band top with no correction for the cell's charge, so they aren't transition levels. The nearest atoms needn't all be bonded.", "host_band_edges_on_r²SCAN's_structure_with_the_mean_potentials_aligned": {"r²SCAN": {"valence_band_top_eV": 0.0, "conduction_band_bottom_eV": 0.78}, "HSE06": {"valence_band_top_eV": -0.21, "conduction_band_bottom_eV": 0.89}}, "host_static_permittivity_in_r²SCAN_principal_values": [13.0, 13.0, 13.0], "r²SCAN": {"moments_and_shares": "within VASP's atomic spheres", "by_charge": {"0": {"no_atom_moved_in_this_functional": true, "nearest_atoms_Å": {"Si": [2.39, 2.39, 2.39], "Ge": [2.49, 2.53, 2.56]}, "largest_move_of_a_host_atom_Å": 0.17, "the_cell's_moment_μB": 0, "highest_filled_orbital": {"eV": -0.1, "percent_on_the_guest": 7}, "lowest_empty_orbital": {"eV": 1.06, "percent_on_the_guest": 17}}}}, "HSE06": {"moments_and_shares": "Hirshfeld's and Voronoi's, in our DFT code", "by_charge": {"+2": {"is_settled": false, "nearest_atoms_Å": {"Si": [2.37, 2.41, 2.42], "Ge": [2.46, 2.52, 2.53]}, "largest_move_of_a_host_atom_Å": 0.22, "the_cell's_moment_μB": 0, "highest_filled_orbital": {"eV": -0.67, "percent_on_the_guest": 6}, "lowest_empty_orbital": {"eV": 0.55, "percent_on_the_guest": 8}}, "0": {"is_settled": false, "nearest_atoms_Å": {"Si": [2.38, 2.38, 2.39], "Ge": [2.49, 2.52, 2.54]}, "largest_move_of_a_host_atom_Å": 0.16, "the_cell's_moment_μB": 0, "highest_filled_orbital": {"eV": -0.16, "percent_on_the_guest": 4}, "lowest_empty_orbital": {"eV": 1.42, "percent_on_the_guest": 7}}}}, "DD-RSH-CAM": {"moments_and_shares": "Hirshfeld's and Voronoi's, in our DFT code", "by_charge": {"+2": {"is_settled": false, "nearest_atoms_Å": {"Si": [2.37, 2.41, 2.41], "Ge": [2.46, 2.52, 2.52]}, "largest_move_of_a_host_atom_Å": 0.21, "the_cell's_moment_μB": 0, "highest_filled_orbital": {"eV": -0.67, "percent_on_the_guest": 6}, "lowest_empty_orbital": {"eV": 0.57, "percent_on_the_guest": 7}}, "0": {"is_settled": false, "nearest_atoms_Å": {"Si": [2.38, 2.38, 2.39], "Ge": [2.49, 2.52, 2.54]}, "largest_move_of_a_host_atom_Å": 0.16, "the_cell's_moment_μB": 0, "highest_filled_orbital": {"eV": -0.16, "percent_on_the_guest": 4}, "lowest_empty_orbital": {"eV": 1.34, "percent_on_the_guest": 6}}}}}, "structure": {"host": {"relaxed_in": "r²SCAN", "relaxed_by": "our DFT code", "cell": {"a": 5.547}, "sites": [["Ge", "4a", 0, 0, 0], ["Si", "4c", 0.25, 0.25, 0.25]], "starting_structure": "a calculated one from the Materials Project"}, "defect_in_r²SCAN": {"supercell_vectors_Å": [[-8.32, 0.0, 8.32], [0.0, 8.32, 8.32], [-8.32, 8.32, 0.0]], "the_16_nearest_atoms_from_the_guest_by_charge_Å": {"0": [["Si", 0.96, -0.9, 1.99], ["Si", 0.9, 2.0, -0.94], ["Si", -2.0, -0.88, -0.97], ["Ge", -0.55, -2.37, 0.55], ["Ge", 2.4, 0.54, 0.57], ["Ge", -0.59, 0.57, -2.42], ["Si", -1.83, 1.85, 1.81], ["Ge", -0.48, 0.5, 3.3], ["Ge", -3.32, 0.51, 0.46], ["Ge", -0.49, 3.34, 0.46], ["Ge", 2.19, -2.18, -2.23], ["Si", 0.85, -3.64, -0.87], ["Si", 3.67, -0.84, -0.88], ["Si", 0.85, -0.83, -3.7], ["Si", -1.98, -3.61, 1.95], ["Si", 3.65, 2.0, 1.94]]}}}, "notes": {"on all the methods": ["Charges from +4 to −2 were calculated, in a supercell of 54 atoms whose images lie 11.8 Å apart. There, at one mean-value k-point, away from Γ, VASP relaxed 80 defect structures with PBEsol, and then, with r²SCAN, the best at each charge that the defect held. A relaxation stops, often at its first step in the second functional, once it is predicted to gain under 4 meV more in the first or 8 meV in the second (16 after its first step), and that gain is counted. One that runs out of steps may have up to 50 meV left. The size correction (after Kumagai and Oba) uses a static permittivity of 13.0. Of the structures in PBEsol, 48 began from random places, at charges of +2, +1, 0 and −1. Where PBEsol left other forms near the best there, the lowest few were relaxed in r²SCAN too. Last, seven in PBEsol began from the best structure of a nearby charge. That stage found no clearly lower state that is counted. Since the first supercell's size can decide between close structures, one more of them, at a charge of 0, was relaxed in r²SCAN in a larger one too. No clearly lower state came of that.", "Only its likeliest places and some random ones were calculated, so a lower one may have been missed.", "A guest that takes a host atom's site, and leaves that atom between the others, can count as this defect too, but the search often misses such forms. The values aren't compared with those of the two as separate defects, which may cost less.", "Only the nearest neighbours are listed, so longer bonds may be left out.", "Every value leaves out spin–orbit coupling, which in r²SCAN narrows the host's gap by 0.06 eV (7%). It is strong in the 5d shell of Pt, so any level or spin that involves that shell is less sure.", "The host was relaxed with its symmetry kept. On a coarser k-mesh that both codes took, VASP's gap with the supercell's PAW files differs from our DFT code's in HSE06 by +0.009 eV (+0.9%), and in DD-RSH-CAM by +0.058 eV (+5.8%). The conduction-band bottom is set by our DFT code's gap, so depths below it from VASP's cells would change by as much against VASP's own.", "DD-RSH-CAM's share of exact exchange comes from the electronic permittivity in r²SCAN, and wasn't made self-consistent. Fitted to the screening in the random-phase approximation on r²SCAN's bands, its inverse range is 1.22 Å⁻¹.", "The search can still miss a lower structure. In 91 settled defects of a random sample, twelve further random starting structures at each charge that they held lowered the least energy at some Fermi level by over 0.1 eV in 11, in r²SCAN's first supercell. The median of those falls was 0.4 eV (17% of the gap), and the largest 1.9 eV. Counting unstable charges too, 27 of 424 states fell by over 0.1 eV. This record's values include no such further random structures.", "To scale any error here, 0.1 eV is 9.1% of this crystal's gap in HSE06. The tests and other runs of ours that the methods' notes cite mostly used earlier builds of the programs."], "on r²SCAN": ["Aligned by the mean electrostatic potential, HSE06's valence-band top lies 0.21 eV below r²SCAN's, and its conduction-band bottom 0.11 eV above r²SCAN's, whose gap is 0.78 eV with the supercell's settings. Unless it is said below, a deep level stays put while those edges move, so its depth changes by that edge's shift.", "With r²SCAN, VASP also relaxed the states that are stable or nearly so in a larger supercell, of 128 atoms whose images lie 15.7 Å apart, and corrected them likewise. That changed their energies by +0.13 eV at +2, +0.11 eV at +1 and +0.13 eV at 0. In that cell they and the perfect crystal were last relaxed with four k-points in place of one, which by itself changed their energies by up to 0.07 eV, except that a state with a trapped or a widely spread carrier kept one, and takes that change from a state without it. The results include those changes, while the structures are the first cell's. Any other charge takes the change of the nearest one that was repeated. Counting from the valence-band top, the first cell alone gave no level in the gap. A still larger cell might move the formation energy by up to as much again, either way.", "The defect is neutral at every Fermi level, with no level in the gap. No positive state was found to be stable in the gap (though the crossing (+1/0) lies only 0.07 eV inside the valence band). No negative state was found to be stable in the gap (though the crossing (0/−1) lies only 0.34 eV inside the conduction band).", "At a charge of 0, it has 3 Si at 2.39 Å and 3 Ge at 2.49 to 2.56 Å.", "These energies put the crystal 14 meV per atom above its competing phases of other formulas, which is within the functional's error, so it is taken as level with them, which narrows the chemical potentials' range or fixes them. From its element at 0 K, whatever else that would form, it costs 1.38 eV less.", "Where Pt has a partly filled d or f shell, its levels are less sure, since r²SCAN misplaces such a shell. At a charge of +1 the defect misses being stable only because an empty level with a wide orbital is taken to move with the valence-band top. If that level is really the defect's own, the defect may turn positive in the gap after all.", "With the Fermi level at the valence-band top, the formation energy is 5.19 eV at a charge of +4 and 4.00 eV at +3. By these runs those charges are never stable, and in a larger cell the defect may not keep them.", "At a charge of +2, +1, −1 and −2, where it isn't stable, the last carriers may be the band's own, which only so small a cell holds near the defect.", "The chemical potentials rest on energies at 0 K in r²SCAN, by our DFT code, of the elements, the host and any competing phases, each relaxed within its symmetry and searched for lower magnetic states in small cells. Those phases were picked from lists of known and predicted crystals by earlier calculations and learned potentials' estimates, so one may have been missed. Unmeasured cells that seem to be only the host with a little of the guest weren't counted."], "on HSE06": ["Our DFT code then relaxed the perfect cell and seven of the defect's structures in HSE06, on the same lattice. The perfect cell's atoms hardly moved. The valence-band top is the perfect cell's highest level, moved by HSE06's step from its k-point to the true top, and the gap of 1.1 eV is HSE06's by our DFT code.", "A carrier is widely spread in the hybrid. In so small a cell such a hole's exchange with itself and the size correction tend to make its level too deep, and it may really be shallow. The levels beside a charge of +2 aren't settled.", "A charge of +2 isn't counted, since its last carriers are probably the band's own, which only so small a cell holds near the defect.", "At each structure's end our DFT code searched for a lower electronic state, with the net spin free. The atoms were held in that search, so it can miss a state that is lower only once they have moved. For the states that count it found none more than 0.03 eV lower.", "With r²SCAN, VASP also relaxed the states that are stable or nearly so in a larger supercell, of 128 atoms whose images lie 15.7 Å apart, and corrected them likewise. That changed their energies by +0.13 eV at +2, +0.11 eV at +1 and +0.13 eV at 0. In that cell they and the perfect crystal were last relaxed with four k-points in place of one, which by itself changed their energies by up to 0.07 eV, except that a state with a trapped or a widely spread carrier kept one, and takes that change from a state without it. HSE06 wasn't run in that cell, and its energies at those charges are given the same changes. Any other charge takes the change of the nearest one that was repeated.", "As the Fermi level rises through the gap, the defect's charge seems to go from +2 to 0. (+2/0) isn't settled, and came out 0.01 eV above the valence-band top and 1.09 eV below the conduction-band bottom. It takes more than one electron at once, but there the charge +1 lies 0.01 eV higher, so near that a negative U isn't shown. No negative state was found to be stable in the gap (though the crossing (0/−1) lies only 0.30 eV inside the conduction band).", "Counting from the valence-band top, the study from r²SCAN's energies, in the same gap, has no level in the gap.", "At a charge of +2, it has 3 Si at 2.37 to 2.42 Å and 3 Ge at 2.46 to 2.53 Å. At a charge of 0, it has 3 Si at 2.38 Å and 3 Ge at 2.49 to 2.54 Å.", "The defect's own relaxation in HSE06 gained 0.02 eV at +4, 0.02 eV at +3, 0.02 eV at +2, 0.02 eV at +1, 0.01 eV at 0, 0.01 eV at −1 and 0.01 eV at −2. At a charge of +2 a carrier has a wide orbital, which in so small a cell gains up to 0.11 eV too much by exchange with itself, so it may be bound that much less.", "Where Pt has a partly filled d or f shell, its levels are less sure, since its starting structures and spins come from semilocal functionals, and a hybrid too can misplace such a shell. That near the valence-band top, and at so high a charge, (+2/0) may not lie in the gap at all, given the error of the correction for the cell's size."], "on DD-RSH-CAM": ["Our DFT code then relaxed the perfect cell and seven of the defect's structures in DD-RSH-CAM, on the same lattice. The perfect cell's atoms hardly moved. The valence-band top is the perfect cell's highest level, moved by DD-RSH-CAM's step from its k-point to the true top, and the gap of 1.0 eV is DD-RSH-CAM's by our DFT code. DD-RSH-CAM's share of exact exchange falls from 100% at short range to 8% at long range, which is the inverse of the crystal's electronic permittivity, and is half way between at 0.4 Å.", "A carrier is widely spread in the hybrid. In so small a cell such a hole's exchange with itself and the size correction tend to make its level too deep, and it may really be shallow. The levels beside a charge of +2 aren't settled.", "A charge of +2 isn't counted, since its last carriers are probably the band's own, which only so small a cell holds near the defect.", "At each structure's end our DFT code searched for a lower electronic state, with the net spin free. The atoms were held in that search, so it can miss a state that is lower only once they have moved. For the states that count it found none more than 0.03 eV lower.", "With r²SCAN, VASP also relaxed the states that are stable or nearly so in a larger supercell, of 128 atoms whose images lie 15.7 Å apart, and corrected them likewise. That changed their energies by +0.13 eV at +2, +0.11 eV at +1 and +0.13 eV at 0. In that cell they and the perfect crystal were last relaxed with four k-points in place of one, which by itself changed their energies by up to 0.07 eV, except that a state with a trapped or a widely spread carrier kept one, and takes that change from a state without it. DD-RSH-CAM wasn't run in that cell, and its energies at those charges are given the same changes. Any other charge takes the change of the nearest one that was repeated.", "As the Fermi level rises through the gap, the defect's charge seems to go from +2 to 0. (+2/0) isn't settled, and came out 0.01 eV above the valence-band top and 1.00 eV below the conduction-band bottom. It takes more than one electron at once, but there the charge +1 lies 0.01 eV higher, so near that a negative U isn't shown. No negative state was found to be stable in the gap (though the crossing (0/−1) lies only 0.29 eV inside the conduction band).", "Counting from the valence-band top, the study from r²SCAN's energies, in HSE06's gap of 1.1 eV, has no level in the gap.", "At a charge of +2, it has 3 Si at 2.37 to 2.41 Å and 3 Ge at 2.46 to 2.52 Å. At a charge of 0, it has 3 Si at 2.38 Å and 3 Ge at 2.49 to 2.54 Å.", "The defect's own relaxation in DD-RSH-CAM gained 0.01 eV at +4, 0.01 eV at +3, 0.01 eV at +2, 0.01 eV at +1, 0.01 eV at 0, 0.01 eV at −1 and 0.02 eV at −2. At a charge of +2 a carrier has a wide orbital, which in so small a cell gains up to 0.14 eV too much by exchange with itself, so it may be bound that much less.", "Where Pt has a partly filled d or f shell, its levels are less sure, since its starting structures and spins come from semilocal functionals, and a hybrid too can misplace such a shell. That near the valence-band top, and at so high a charge, (+2/0) may not lie in the gap at all, given the error of the correction for the cell's size."]}, "run_times": ["HSE06 single point, with a search for lower states, in our DFT code (54 atoms): 12 s on one H200.", "HSE06 relaxation, with a search for lower states, in our DFT code, 2 runs (54 to 55 atoms): 13 to 24 s each on one H200.", "HSE06 band edges of the host in our DFT code (2 atoms): 5 s on 16 vCPUs (AMD EPYC).", "HSE06 relaxation, with a search for lower states, in our DFT code, 6 runs (55 atoms): 213 to 662 s each on 8 vCPUs (AMD EPYC, Intel Xeon).", "DD-RSH-CAM single point, with a search for lower states, in our DFT code (54 atoms): 16 s on one H200.", "DD-RSH-CAM relaxation, with a search for lower states, in our DFT code (54 atoms): 13 s on one H100.", "DD-RSH-CAM band edges of the host in our DFT code (2 atoms): 7 s on 16 vCPUs (AMD EPYC).", "DD-RSH-CAM relaxation, with a search for lower states, in our DFT code, 7 runs (55 atoms): 219 to 799 s each on 8 vCPUs (AMD EPYC, Intel Xeon).", "HSE06 single point of a reference in our DFT code (1 atoms): 9 s on 8 vCPUs (AMD EPYC).", "r²SCAN single point, with a search for lower states, in our DFT code, 2 runs (54 to 55 atoms): 70 to 77 s each on 8 vCPUs (AMD EPYC).", "r²SCAN single point of a reference in our DFT code (1 atoms): 3 s on 8 vCPUs (AMD EPYC)."]}